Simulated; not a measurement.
{"formula": "SmCuS2", "space_group": "P2_1/c", "property": "lattice thermal conductivity", "of": {"temperature_K": 300}, "method": {"name": "the phonons' Boltzmann equation with three-phonon, four-phonon and isotope scattering, and wave-like tunnelling between branches, on forces from r²SCAN", "program": "Our DFT code, phono3py 4.13 and FourPhonon 1.3, with our own scripts for the force constants", "known_error": "In our test of r²SCAN near 300 K on 7 crystals with such strongly damped phonons, it was typically a factor of 1.4 from the measured value, and mostly too low."}, "notes": ["The conductivity is a mean over directions, for the perfect lattice as it is at 0 K, whether or not that survives to this temperature.", "The force constants were fitted to the forces in 86 randomly displaced supercells, with Born charges found by perturbation theory in our DFT code with r²SCAN.", "The strongest bonds set the cubic forces' share, which says little of a loosely held atom.", "The carriers' medians are weighted by the heat that each mode carries, and that of the free path needn't be the product of the other two. These medians follow whichever modes still carry the heat, so more scattering can raise them.", "Branches are counted from the lowest at each wavevector.", "The phonons' mesh has 441 wavevectors, and a listed mode's share of the heat is that of all its equivalent wavevectors together. The modes nearest Γ also stand for the longer waves that the mesh misses, so their shares, and those of the lowest frequencies, depend on the mesh. The four-phonon rates are sampled at random, so the lifetime and share of a mode that is scattered mostly that way can be far off.", "Tunnelling between branches is in the conductivity, and is left out of the shares of the heat and of the medians.", "The 4f levels of Sm, which scatter phonons and hold heat in a real crystal, are left out.", "An element's sites are numbered in the order in which the structure lists them.", "Wavevectors q are in the reciprocal axes of the conventional cell.", "Our tests of these vibrations against measurement had no crystal with a partly filled 4f shell in the core.", "The remaining notes are on the crystal's structure and ground state.", "Sm is calculated as trivalent, with its 4f electrons held in the core, so their moment and levels are left out. Its PAW file is pslibrary's, regenerated with an added f projector that was set by agreement with VASP.", "Sm's empty 4f level may really lie below the conduction band, and narrow the gap.", "r²SCAN puts Cu's and Ag's filled d levels too high, so such a compound's gap is typically 0.6 to 1.1 eV too narrow, and can close."], "caution": "Some of these results are doubtful; see the notes after them.", "structure": {"cell": {"a": 6.456, "b": 7.105, "c": 6.804, "beta": 97.62}, "sites": [["Sm", "4e", 0.1919, 0.0504, 0.3015], ["Cu", "4e", 0.4209, 0.6586, 0.4462], ["S", "4e", 0.0818, 0.726, 0.498], ["S", "4e", 0.4118, 0.1151, 0.7221]], "relaxed_in": "r²SCAN", "starting_structure": "a measured one from the Crystallography Open Database"}, "values": {"conductivity_W_per_m_K": 1.8, "conductivity_by_axis_W_per_m_K": {"a": 1.6, "b": 2.0, "c": 1.7}, "isotopically_pure_conductivity_W_per_m_K": 1.8, "conductivity_in_100_nm_grains_W_per_m_K": 1.3, "conductivity_by_axis_within_one_100_nm_grain_W_per_m_K": {"a": 1.1, "b": 1.4, "c": 1.3}, "frequency_below_which_heat_is_carried_in_100_nm_grains_cm-1": {"50%": 44, "90%": 130}, "percent_of_heat_by_the_lowest_three_branches_in_100_nm_grains": 72, "lattice_thermal_diffusivity_mm2_per_s": 0.88, "isochoric_heat_capacity_MJ_per_m3_K": 1.99, "heat_carriers": {"median_free_path_nm": 38, "median_speed_km_per_s": 2.5, "median_lifetime_ps": 14, "percent_of_heat_capacity_that_carries_half_the_heat": 0.32}, "frequency_below_which_heat_is_carried_cm-1": {"50%": 38, "90%": 106}, "percent_of_heat_by_frequency_cm-1": {"0 to 25": 17, "25 to 50": 54, "50 to 75": 11, "75 to 100": 6, "100 to 125": 4, "125 to 150": 2, "150 to 175": 0, "175 to 200": 0, "200 to 225": 1, "over 225": 5}, "percent_of_heat_by_branch": {"1": 27, "2": 29, "3": 25, "4": 1, "5": 0, "6": 0, "7 to 48": 17}, "modes_that_carry_the_most_heat": [{"branch": 3, "at": "q = (0, 1/7, 0)", "equivalent_wavevectors": 2, "frequency_cm-1": 35, "speed_km_per_s": 5.0, "lifetime_ps": 31, "percent_of_heat": 6.2}, {"branch": 3, "at": "q = (1/9, 0, 0)", "equivalent_wavevectors": 2, "frequency_cm-1": 25, "speed_km_per_s": 4.3, "lifetime_ps": 52, "percent_of_heat": 6.0}, {"branch": 3, "at": "q = (1/9, 1/7, 0)", "equivalent_wavevectors": 4, "frequency_cm-1": 44, "speed_km_per_s": 4.5, "lifetime_ps": 15, "percent_of_heat": 3.8}, {"branch": 2, "at": "q = (0, 1/7, 1/7)", "equivalent_wavevectors": 4, "frequency_cm-1": 27, "speed_km_per_s": 2.7, "lifetime_ps": 35, "percent_of_heat": 3.4}, {"branch": 1, "at": "q = (0, 0, 1/7)", "equivalent_wavevectors": 2, "frequency_cm-1": 18, "speed_km_per_s": 2.6, "lifetime_ps": 55, "percent_of_heat": 3.0}, {"branch": 1, "at": "q = (1/9, 0, 0)", "equivalent_wavevectors": 2, "frequency_cm-1": 14, "speed_km_per_s": 2.5, "lifetime_ps": 73, "percent_of_heat": 2.8}, {"branch": 3, "at": "q = (1/9, 0, −1/7)", "equivalent_wavevectors": 2, "frequency_cm-1": 40, "speed_km_per_s": 4.5, "lifetime_ps": 18, "percent_of_heat": 2.6}, {"branch": 2, "at": "q = (1/9, 1/7, −1/7)", "equivalent_wavevectors": 4, "frequency_cm-1": 30, "speed_km_per_s": 2.6, "lifetime_ps": 32, "percent_of_heat": 2.6}], "heat_capacity_weighted_anharmonic_linewidth_percent_of_frequency": 4.6, "cubic_forces_at_classical_thermal_displacements_percent_of_harmonic": 20, "four_phonon_percent_of_heat_carrying_phonons_scattering": 18, "tunnelling_percent_of_conductivity": 14}, "ground_state": {"method": "r²SCAN", "program": "our DFT code", "energy_above_hull_meV_per_atom": 0, "magnetic_order_without_4f_moments": "none"}, "notes_on_the_results": {"notes": ["The conductivity would be 25% higher without four-phonon scattering, and unchanged in the relaxation-time approximation.", "Our own correction for the longest sound waves, which phono3py's mesh samples poorly, gives 16% of the conductivity.", "The grains' walls are taken to scatter every phonon. The conductivity in grains includes 0.25 W/(m K) of tunnelling, which was calculated again with the walls' scattering added to the modes' widths. The values by axis within one grain include tunnelling.", "Tunnelling isn't calculated again for the mean values without four-phonon scattering and with one isotope of each element, but is held at 0.25 W/(m K).", "By the fitted force constants, the lowest optical mode at Γ is 60 cm⁻¹, with 93% of its kinetic energy on Cu; and the lowest mode of the waves that double the cell, at q = (1/2, 0, 0), is 51 cm⁻¹, moving the atoms mostly along c, with 65% of its kinetic energy on Sm, 23% on Cu and 12% on S (11% on S1). A mode can be low because its atoms are heavy, so these shares needn't show which atom is held most loosely.", "At 300 K its phonons are strongly damped. Heat then also shifts their frequencies, which is left out, and can change the value by a third or more.", "A separate calculation of its harmonic spectrum, by frozen waves, found no imaginary mode at its own wavevectors.", "The remaining notes are on the crystal's structure and ground state.", "Learned potentials relaxed some other structures of this formula and put them higher, and DFT didn't calculate them, so one may still be lower."]}, "run_times": {"this_property": ["Drawing of randomly displaced supercells: 2 s on 4 vCPUs (AMD EPYC).", "Our DFT code, r²SCAN single point, 90 runs: from 7 s (64 atoms, 4 k-points) to 47 s (80 atoms, 12 k-points) on 16 vCPUs (AMD EPYC), summing to 32 min.", "Our DFT code, r²SCAN DFPT permittivity and Born charges with their ground state (16 atoms, 90 k-points, 384-point k-mesh for the field's response in a reduced basis): 8.2 min on 16 vCPUs (AMD EPYC).", "phono3py and FourPhonon, phonon Boltzmann transport with three-phonon scattering and randomly sampled four-phonon processes, after a fit of force constants to given forces (16 atoms, 441 three-phonon q-points): 4.8 min on 16 vCPUs (AMD EPYC).", "Together these used 12 vCPU-hours."]}}